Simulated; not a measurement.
{"formula": "La2MgPd4P3", "space_group": "P-4m2", "property": "orbital make-up of the electronic states", "method": {"name": "r²SCAN, with Löwdin's projections of the states", "program": "our DFT code", "known_error": "In our tests on 61 crystals, our DFT code and VASP agreed within 0.05 eV on a centre and 1 point on a share nine times in ten, but another choice of orbitals often changes a share by 10 to 60% of itself, and typically moves a centre by 0.1 eV, or by 0.3 for an early metal's d and 0.7 for a metal's p."}, "notes": ["Our DFT code projects the states on free atoms' orbitals, made orthogonal by Löwdin's method, and our own script averages over energy, so counts and shares are approximate.", "A shell's centre is the mean energy of the middle 80% of its filled states, over all its element's atoms, and its marks are the means around their 10% and 90% points. Its count includes its share of the bonds, so a formally empty shell has one too.", "Energies are from the Fermi level, and states are counted down to −12 eV, or −17 for La 5d and P 3p. A shell may have gaps between its marks, so its centre is a mean and needn't be a level. Weight in a distant band can pull a mark far out, and the centre too.", "Densities of states are of both spins, and are converged to about 5%, except beside narrow peaks and in dips. Those at the Fermi level are averaged over about 0.1 eV, so beside a steep edge they take in its tail.", "The rest of the states lies in shells that aren't named, such as most elements' outer s, or in no orbital, as between the atoms. Most metals' empty p shells aren't projected on, so their neighbours' counts and shares take in part of that weight.", "The d shell of La is wide enough to take in part of the neighbours' states, so its weight in the filled states and at the Fermi level can be too high.", "The f shell of La is empty in the free atom, so its count is mixed in from other states, and its weight in the filled states and at the Fermi level depends much on the projection."], "values": {"filled_shells": {"La 5d": {"electrons_per_atom": 2.2, "centre_eV": -2.75, "lower_mark_eV": null, "upper_mark_eV": -0.3}, "La 4f": {"electrons_per_atom": 0.2, "centre_eV": -2.18, "lower_mark_eV": -5.4, "upper_mark_eV": -0.2}, "Pd 4d": {"electrons_per_atom": 9.3, "centre_eV": -3.57, "lower_mark_eV": -5.3, "upper_mark_eV": -1.6}, "P 3p": {"electrons_per_atom": 3.8, "centre_eV": -3.77, "lower_mark_eV": -5.8, "upper_mark_eV": -0.7}}, "states_at_the_fermi_level_per_eV_per_atom": 0.46, "mean_states_per_eV_per_atom_in_ranges_from_the_fermi_level": {"−1.5 to 0 eV": 0.57, "−0.3 to 0 eV": 0.52, "0 to 0.3 eV": 0.39, "0 to 1.5 eV": 0.3}, "shares_at_the_fermi_level_percent": {"La 5d": 31, "P 3p": 25, "Pd 4d": 23, "La 4f": 4, "the rest": 18}, "states_at_the_fermi_level_per_eV_per_atom_of_its_element": {"La 5d": 0.71, "La 4f": 0.087, "Pd 4d": 0.26, "P 3p": 0.38}}, "structure": {"cell": {"a": 4.171, "c": 10.624}, "sites": [["La", "2g", 0, 0.5, 0.2682], ["Mg", "1a", 0, 0, 0], ["Pd", "1c", 0.5, 0.5, 0.5], ["Pd", "1d", 0, 0, 0.5], ["Pd", "2g", 0, 0.5, 0.8578], ["P", "1b", 0.5, 0.5, 0], ["P", "2g", 0, 0.5, 0.6328]], "relaxed_in": "r²SCAN", "starting_structure": "a calculated one from the Alexandria database"}, "ground_state": {"method": "r²SCAN", "program": "our DFT code", "energy_above_hull_meV_per_atom": 114, "magnetic_order": "none"}, "notes_on_the_results": {"notes": ["Part of La 5d lies far down, among the s bands, which pull its lower mark down to −7.8 eV, so that isn't given as a value.", "Within 1.5 eV of the Fermi level the density of states, per eV and atom and averaged over about 0.1 eV, is highest (0.78) at −0.40 eV. It stays above half of that from −0.78 to +0.18 eV. Within 1.5 eV of the Fermi level it is lowest (0.22) at +1.00 eV."]}, "run_times": {"this_property": ["Our DFT code, r²SCAN single point with density of states (10 atoms, 324 k-points, 1,792-point k-mesh for the density of states): 25 s on 16 vCPUs (AMD EPYC)."]}}